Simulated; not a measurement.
{"material": "amorphous Ga₄₈In₂₈Sn₂₄ oxide", "nominal_atomic_percent": {"Ga": 18.32, "In": 10.69, "O": 61.83, "Sn": 9.16}, "how_its_cells_were_made": "The learned potential PET-MAD-S 1.6 cooled 6 melts of about 99 atoms (starting temperature 3400 to 3900 K) at 74 to 85 K/ps, with its pressure corrected to DFT's, to 45% of their starting temperature, and then to 300 K in a few ps. VASP, in r²SCAN+rVV10 without spin, then relaxed each glass's atoms and volume at 0 K. Springs kept the hot anions from pairing. So fast a quench leaves more disorder than a real glass has, and the composition may really crystallise or unmix.", "cell": "Number 1 of 6. One cell's values scatter about the glass's.", "atoms_in_the_cell": {"Ga": 19, "In": 11, "O": 63, "Sn": 9}, "structure": {"method": "A learned potential's quench, last relaxed in r²SCAN+rVV10 by our DFT code.", "cubic_cell_side_angstrom": 10.814, "positions_angstrom": {"Ga": [[4.09, 10.44, 7.73], [4.24, 4.29, 2.25], [6.22, 9.17, 5.81], [9.49, 9.47, 1.28], [4.54, 4.09, 6.56], [1.71, 2.73, 1.46], [8.7, 5.81, 10.78], [8.52, 10.59, 8.93], [10.21, 0.87, 6.63], [7.71, 4.26, 5.04], [0.51, 3.98, 9.92], [2.53, 9.04, 5.34], [5.15, 6.4, 4.32], [2.1, 6.46, 3.94], [0.44, 9.13, 8.45], [10.43, 8.07, 5.46], [4.86, 1.61, 2.67], [9.07, 10.24, 4.54], [3.16, 1.33, 5.23]], "In": [[3.68, 4.98, 9.81], [5.78, 6.97, 0.11], [6.71, 10.67, 0.92], [9.25, 1.97, 3.02], [10.7, 4.26, 5.83], [1.16, 7.04, 0.46], [5.47, 1.55, 9.29], [1.21, 10.09, 2.65], [8.52, 3.24, 8.46], [6.61, 1.57, 5.69], [8.41, 7.14, 8.17]], "O": [[5.75, 3.32, 2.66], [5.48, 10.63, 2.68], [4.8, 1.46, 4.53], [10.11, 6.75, 6.71], [0.07, 3.17, 2.28], [4.32, 9.22, 6.19], [9.55, 10.6, 10.59], [4.7, 5.93, 6.09], [7.92, 1.56, 1.49], [0.2, 0.19, 8.2], [10.29, 9.86, 5.91], [9.91, 10.59, 2.8], [8.9, 8.29, 4.41], [3.19, 7.2, 0.04], [5.55, 0.73, 7.33], [7.8, 9.08, 1.86], [2.76, 0.71, 6.94], [2.05, 4.2, 0.27], [1.48, 5.67, 5.56], [8.59, 1.2, 7.67], [1.47, 9.75, 9.96], [1.09, 8.17, 4.32], [5.74, 7.03, 2.21], [3.75, 5.4, 3.58], [0.53, 2.39, 6.52], [2.31, 10.68, 4.38], [10.05, 2.63, 9.9], [2.98, 9.49, 1.71], [10.56, 5.4, 0.23], [6.03, 8.22, 4.23], [9.07, 6.7, 1.92], [9.29, 9.01, 8.35], [3.08, 6.13, 8.12], [7.64, 2.65, 4.19], [3.05, 3.15, 5.87], [6.96, 5.79, 4.26], [8.8, 5.26, 9.0], [0.53, 7.34, 9.19], [6.24, 3.59, 6.26], [6.63, 7.92, 7.13], [7.34, 10.47, 5.28], [6.89, 10.74, 9.69], [6.83, 3.07, 9.68], [0.96, 4.48, 8.16], [1.61, 8.46, 6.96], [9.55, 4.72, 4.15], [9.63, 1.21, 4.9], [0.26, 8.64, 1.41], [3.52, 7.84, 4.05], [5.01, 4.77, 0.62], [1.75, 2.23, 9.55], [1.21, 0.98, 1.18], [8.24, 4.45, 1.17], [5.23, 9.0, 0.53], [3.82, 0.29, 9.51], [3.22, 2.69, 2.47], [1.17, 5.98, 2.45], [4.16, 8.78, 8.67], [5.33, 1.64, 0.7], [8.8, 4.04, 6.56], [5.48, 6.05, 9.1], [7.76, 7.31, 10.31], [4.0, 3.43, 8.32]], "Sn": [[4.67, 8.82, 2.59], [0.45, 0.81, 10.12], [3.38, 9.33, 10.48], [2.17, 2.57, 7.67], [7.65, 7.41, 3.11], [4.76, 7.2, 7.66], [6.77, 3.15, 0.9], [1.23, 6.45, 7.51], [10.18, 5.06, 2.31]]}}, "density": {"method": "The volume that VASP's r²SCAN+rVV10 gave after the learned potential's quench.", "known_error": "It was 4% from the measured density (root mean square) in 45 oxide glasses and dense films.", "g_per_cm3": 6.13}, "thermal_conductivity": {"method": "Calculated by the harmonic theory of Allen and Feldman, in r²SCAN+rVV10 without spin, by our plane-wave PAW DFT code. That relaxed the cell's atoms again at its volume, to 0.003 eV/Å, and found its force constants by perturbation theory, at 500 eV and Γ. They were interpolated to 4×4×4 wavevectors, with the long-ranged forces of the Born charges. A mode's diffusivity sums its couplings to the others by the heat flux, and we gave that sum's delta function a Gaussian's standard deviation of 1 meV, which is four spacings of the lower half of the modes. The modes have Bose–Einstein statistics, and the structure is frozen at every temperature. Anharmonicity, the long free paths of sound waves, any electrons' heat and a film's interfaces are left out.", "known_error": "It usually reads low, and it failed its check on films. For about 55 bulk oxide glasses at room temperature, it gave a median 0.8 of the measured value, and 0.65 to 1.1 for eight in ten. About a quarter of those were measured as diffusivities, which we multiplied by our own heat capacities. For 19 oxide and nitride films the median was 0.8 too, but that range was 0.5 to 1.6, and it predicted the changes between one laboratory's films no better than assuming none. In–Zn and In–Ga–Zn oxides read 0.45 to 0.75, and no oxide of Hf or Zr could be checked. Other temperatures are nearly unchecked, and the cold values can be much lower still, as Si₃N₄'s was at 100 K.", "at_300_k_w_per_m_k": 0.813, "along_x_y_and_z_at_300_k_w_per_m_k": [0.814, 0.799, 0.825], "by_temperature_w_per_m_k": {"100 K": 0.443, "150 K": 0.59, "200 K": 0.691, "250 K": 0.763, "300 K": 0.813, "400 K": 0.874, "500 K": 0.908, "600 K": 0.928}}, "dielectric_response": {"method": "Perturbation theory in r²SCAN+rVV10 by our DFT code, on a shifted 2×2×2 mesh, with the ions' part from the harmonic modes at Γ. One soft mode can dominate that part in a cell.", "known_error": "These weren't themselves checked against measurements. In 356 oxide cells both constants were a median 2% above those of a method in VASP, whose static constant erred by about 25% against measured oxides. That one was 1.6 to 1.8 times too high for five of nine films with much La or Zr, and only 0.4 to 0.6 of the four highest measured constants, those of Nb₂O₅, SrTa₂O₆, LaLuO₃ and a bismuth borate.", "electronic_dielectric_constant": 4.07, "static_dielectric_constant": 13.1, "mean_born_charges_e": {"Ga": 3.0, "In": 3.32, "O": -2.06, "Sn": 3.99}}, "run_times": ["r²SCAN+rVV10 relaxation, perturbation theory with a field and Allen–Feldman sums in our DFT code (102 atoms): 611 s on 16 vCPUs (AMD EPYC)."]}